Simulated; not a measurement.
{"formula": "Ni2MnSi", "space_group": "P4/mmm", "property": "relaxed structure and formation energy", "method": {"name": "r²SCAN", "program": "dft", "known_error": "On magnetic metals in our tests, it missed measured formation enthalpies by 0.08 eV per atom and volumes by 2% on average. Its competing phases and elements may have used any of our builds. Put on one zero, their energies agreed within 0.13 meV per atom in nine of ten, but about one magnetic run in fifty ended in another state."}, "notes": ["A learned potential took the relaxation's first steps, and DFT finished it. No distortion of lower symmetry was looked for, except any that an order of spins or orbitals brings, so the crystal may be unstable against one.", "The hull is built from a list of measured and predicted phases of these elements, in the same method. Most of those were relaxed by a learned potential and then loosely by DFT, which in a few left the potential's cell as it was.", "In our tests the cohesive energies of 22 transition metals missed by 0.4 eV per atom on average, and a compound carries its elements' errors in proportion.", "The states at the Fermi level are averaged over about 0.1 eV.", "r²SCAN can give a metal moments that are too large, or that the real one lacks, and can choose the wrong order."], "caution": "Some of these results are doubtful; see the notes after them.", "values": {"formation_energy_eV_per_atom": -0.399, "energy_above_hull_meV_per_atom": 112, "cohesive_energy_eV_per_atom": 4.7, "band_gap_eV": 0.0, "states_at_fermi_level_per_eV_per_atom": 0.43, "unenhanced_sommerfeld_coefficient_mJ_per_K2_per_mol_of_atoms": 1.0, "density_g_per_cm3": 7.3, "volume_Å3_per_atom": 11.4, "magnetic_order": "antiferromagnetic", "kind_of_order_is_decided_in_this_method": false, "net_moment_μB_per_formula_unit": 0.0, "dimensions_of_bonding": 3, "is_polar": false, "nearest_neighbours_Å": {"Ni–Mn": 2.49, "Ni–Si": 2.49}, "neighbours": {"Ni": "4 Mn at 2.49 Å, 4 Si at 2.49 Å and 4 Ni at 2.61 Å [cuboctahedron]", "Mn": "8 Ni at 2.49 Å and 4 Si at 2.61 Å [cuboctahedron]", "Si": "8 Ni at 2.49 Å and 4 Mn at 2.61 Å [cuboctahedron]"}, "shortest_distances_of_other_pairs_Å": {"Mn–Mn": 3.34, "Si–Si": 3.34}, "lowest_mixture_of_other_formulas": [{"formula": "Mn6Ni16Si7", "space_group": "Fm-3m", "share_of_atoms": 0.763, "formation_energy_eV_per_atom": -0.518, "structure_is_from": "the Materials Project"}, {"formula": "MnNiSi", "space_group": "Pnma", "share_of_atoms": 0.158, "formation_energy_eV_per_atom": -0.529, "structure_is_from": "the Materials Project"}, {"formula": "Mn3Ni2Si", "space_group": "Fd-3m", "share_of_atoms": 0.079, "formation_energy_eV_per_atom": -0.409, "structure_is_from": "the Materials Project"}], "energy_above_that_mixture_meV_per_atom": 112}, "structure": {"cell": {"a": 3.695, "c": 3.339}, "sites": [["Ni", "2e", 0, 0.5, 0.5], ["Mn", "1a", 0, 0, 0], ["Si", "1c", 0.5, 0.5, 0]], "relaxed_in": "r²SCAN", "before_relaxation": {"source": "a calculated one from the Alexandria database", "space_group": "P4/mmm", "cell": {"a": 3.561, "c": 3.577}, "sites": [["Ni", "2e", 0, 0.5, 0.5], ["Mn", "1a", 0, 0, 0], ["Si", "1c", 0.5, 0.5, 0]]}}, "notes_on_the_results": {"notes": ["The formation energy is relative to ferromagnetic fcc Ni, antiferromagnetic δ-Mn (lower in r²SCAN than its usual form) and diamond Si.", "Another structure of this formula, one from the Materials Project in space group Fm-3m, lies 38 meV per atom below the crystal. That structure has a formation energy of −0.437 eV per atom and 11.4 Å³ per atom, and is listed with 4 atoms in its primitive cell. On its own mesh of k-points, that structure's gap is zero in r²SCAN.", "The magnetic order is undecided, since the lowest states are too close to rank with confidence."]}, "run_times": {"relaxation_and_ground_state": ["The learned potential PET-OMat, first guess at the structure, which DFT may not use (4 atoms): 6 s on 4 vCPUs (AMD EPYC).", "r²SCAN single point, 11 runs (spin-polarised): from 6 s (4 atoms, 200 k-points) to 20 s (8 atoms, 384 k-points, light settings) on 4 vCPUs (Intel Xeon), summing to 2.0 min.", "r²SCAN single point, 4 runs (spin-polarised): from 12 s (16 atoms, 192 k-points, light settings) to 62 s (16 atoms, 1,280 k-points) on 16 vCPUs (Intel Xeon), summing to 1.9 min.", "r²SCAN relaxation (4 atoms, 864 k-points, spin-polarised, 7 steps): 30 s on 4 vCPUs (Intel Xeon).", "r²SCAN relaxation, 5 runs (spin-polarised): from 16 s (8 atoms, 432 k-points, 7 steps) to 40 s (16 atoms, 216 k-points, 7 steps) on 16 vCPUs (Intel Xeon), summing to 2.4 min.", "r²SCAN single point with band energies (16 atoms, 1,280 k-points, bands at 240 k-points, spin-polarised): 1.7 min on 16 vCPUs (Intel Xeon).", "Together these used 1.8 vCPU-hours."]}}